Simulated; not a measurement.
{"formula": "Y3Al5O12", "space_group": "Ia-3d", "property": "a dopant's or impurity's charge states, levels and formation energy", "of": {"defect": "Na on Al's site", "site": ["Al", "16a", 0, 0, 0]}, "series": ["Guests on Al's site in Y3Al5O12 (Ia-3d)", "Na on Al's site in different crystals"], "results": {"r²SCAN": {"method": {"name": "r²SCAN supercell at one k-point, searched from several starting structures in PBEsol, corrected for its size, and set against HSE06's band edges, with the energies of the states that are stable or nearly so from a larger supercell of 160 atoms", "program": "VASP 6.6.1 for the supercells and the alignment of the band edges, and our DFT code for the host's permittivities, gap in HSE06 and competing phases, with our own scripts for the search, the relaxations and the size correction", "known_error": "As it's run here, against 16 measured levels of s and p elements on a site (12 in Si or Ge), this method was 0.09 eV off on average, or 7% of the gap (34% at worst), where guessing mid-gap is 31% off. That passed our mark. It gave no value for 2 more. The tests of the method as it's run here weren't blind: the calculation, and our rules for which values count, were refined after results on those cases had been seen, though nothing was fitted to them. Localised holes have come out as much as 0.8 eV too deep, which for Zn in Ga₂O₃ was 108% of the measured depth. Formation energies were checked only for 8 interstitial 3d metals in Si, and were 0.43 eV (16%) from measured ones on average, and mostly too low.", "formation_energies": "They are VASP's, all lowered by 0.02 eV, which is our DFT code's difference from it on single points at a charge of −2, each with its own elements. That is because VASP's PAW files here are lighter."}, "values": {"host_band_gap_in_HSE06_eV": 6.25, "stable_charges": [0, -1, -2], "further_charges_may_be_stable": true, "transition_levels": [{"charges": "0/-1", "above_valence_band_eV": null, "below_conduction_band_eV": null}, {"charges": "-1/-2", "rests_on": "the carrier's orbital in the distorted cell without it, which avoids self-interaction", "above_valence_band_eV": 1.83, "below_conduction_band_eV": 4.42, "kind": "hole localised at the defect"}], "formation_energy_with_fermi_level_at_valence_band_top_eV": {"0": 5.21, "-1": 5.79, "-2": 7.62}, "formation_energy_with_fermi_level_in_mid_gap_eV": 1.37, "growth_for_these_energies": {"favours_the_defect": "most", "chemical_potentials_from_elements_at_0_K_eV": {"Na": -2.21, "Al": -6.85}, "in_equilibrium_with": ["O₂ gas at 1000 K and 1 bar", "solid NaAlO₂ from the Materials Project", "solid YAlO₃ from the Materials Project"]}, "unpaired_electrons": {"0": 0, "-1": 1, "-2": 0}, "capture_of_a_carrier": {"charge_before": -1, "captures": "electron", "zero_phonon_line_eV": 4.42, "relaxation_energy_eV": 1.24, "mean_phonon_energy_meV": 65, "huang_rhys_factor": 19.2, "classical_barrier_to_nonradiative_capture_eV": 2.04, "emission_peak_if_radiative_eV": 3.18, "emission_width_at_300_K_eV": 0.72}}, "bader_charges": {"method": "Bader's partition of r²SCAN's density in our DFT code, on VASP's structures and spins, in units of e. They are usually much smaller than formal charges.", "by_the_cell's_charge": {"0": {"guest": 0.85, "atom_that_it_replaces": 2.61, "nearest_neighbours": [{"element": "O", "count": 6, "mean_charge": -1.34, "in_the_perfect_crystal": -1.64}]}, "−2": {"guest": 0.85, "atom_that_it_replaces": 2.61, "nearest_neighbours": [{"element": "O", "count": 6, "mean_charge": -1.58, "in_the_perfect_crystal": -1.64}]}}}, "second_code": {"method": "Our DFT code repeated the stable states in r²SCAN as single points on VASP's structures and spins, with its own PAW files and its own energies of the elements. It then searched each for a lower electronic state, with the spin free and the atoms held. The structures, the band edges, any change in a larger supercell and any hydrogen-like estimate are taken from the first calculation, so those aren't checked. For a localised carrier only the closed shell at its structure was repeated, since its energy is taken from that.", "levels_above_valence_band": {"(−1/−2)": {"VASP_eV": 1.83, "dft_eV": 1.82, "difference_as_percent_of_the_gap": -0.1}}, "formation_energy_from_the_elements_in_mid_gap": {"VASP_eV": 6.02, "dft_eV": 6.0, "difference_as_percent": -0.3}, "search_by_charge": {"0": "It found no state more than 0.05 eV lower.", "−2": "It found no state more than 0.05 eV lower."}}}, "HSE06": {"method": {"name": "HSE06 supercell at one k-point, with the atoms relaxed from where r²SCAN left them after a search in PBEsol, and also from where the other hybrid did, and corrected for its size, with r²SCAN's changes of energy in a larger supercell of 160 atoms", "program": "Our DFT code, after the semilocal runs in VASP 6.6.1, with our own scripts for the search, the relaxations and the size correction", "known_error": "As it's run here, against 18 measured levels of s and p elements on a site (13 in Si or Ge), this method was 0.08 eV off on average, or 9% of the gap (36% at worst), and mostly too high, where guessing mid-gap is 32% off. That passed our mark. The tests of the method as it's run here weren't blind: the calculation, and our rules for which values count, were refined after results on those cases had been seen, though nothing was fitted to them. It usually binds a localised hole less deeply than the study in r²SCAN does."}, "values": {"host_band_gap_eV": 6.28, "stable_charges": [0, -2], "further_charges_may_be_stable": true, "transition_levels": [{"charges": "0/-2", "above_valence_band_eV": 1.3, "below_conduction_band_eV": 4.99}]}}, "DD-RSH-CAM": {"method": {"name": "DD-RSH-CAM supercell at one k-point, with the atoms relaxed from where r²SCAN left them after a search in PBEsol, and corrected for its size, with r²SCAN's changes of energy in a larger supercell of 160 atoms", "program": "Our DFT code, after the semilocal runs in VASP 6.6.1, with our own scripts for the search, the relaxations and the size correction", "known_error": "As it's run here, against 16 measured levels of s and p elements on a site (13 in Si or Ge), this method was 0.10 eV off on average, or 10% of the gap (42% at worst), and mostly too high, where guessing mid-gap is 31% off. That passed our mark. It gave no value for 2 more. The tests of the method as it's run here weren't blind: the calculation, and our rules for which values count, were refined after results on those cases had been seen, though nothing was fitted to them. Localised holes have come out over 1 eV too deep, which for Li in MgO is over 150% of the measured depth."}, "values": {"host_band_gap_eV": 8.08, "stable_charges": [0, -1, -2], "further_charges_may_be_stable": true, "transition_levels": [{"charges": "0/-1", "above_valence_band_eV": 2.49, "below_conduction_band_eV": 5.59}, {"charges": "-1/-2", "above_valence_band_eV": 2.55, "below_conduction_band_eV": 5.52}], "capture_of_a_carrier": {"charge_before": -1, "captures": "electron", "zero_phonon_line_eV": 5.52, "relaxation_energy_eV": 1.48, "mean_phonon_energy_meV": 65, "huang_rhys_factor": 22.7, "classical_barrier_to_nonradiative_capture_eV": 2.77, "emission_peak_if_radiative_eV": 4.05, "emission_width_at_300_K_eV": 0.79}}}}, "formation_energy_from_the_elements_in_mid_gap": {"about": "The guest comes from its element at 0 K, and any atom that it replaces returns to its own, so no compound limits their chemical potentials. The Fermi level is in the middle of HSE06's gap, and each method has its own lowest charge there. The elements have r²SCAN's structures and magnetic orders in each method, but for weak moments and moves worth under 0.05 eV, and any change that r²SCAN found in a larger supercell is added in each. Unless it's noted otherwise, the r²SCAN and rev-vdW-DF2 values are VASP's, shifted by our DFT code's difference from it on single points in r²SCAN. The HSE06 value comes from the same code and supercells as its levels, with no dispersion forces. The rev-vdW-DF2 value comes from single points in VASP on r²SCAN's structures and spins, at each charge within 0.5 eV of the lowest in r²SCAN. HSE06's and rev-vdW-DF2's formation energies haven't been checked against measurements.", "r²SCAN": {"program": "VASP, shifted towards our DFT code", "charge": -2, "energy_eV": 6.0}, "HSE06": {"program": "our DFT code", "charge": -2, "energy_eV": 5.99, "by_charge_with_fermi_level_at_valence_band_top_eV": {"0": 9.67, "−2": 12.27}}, "rev-vdW-DF2": {"program": "VASP, shifted towards our DFT code", "charge": -2, "energy_eV": 5.88}, "agreement": {"on_the_sign": "they agree", "spread_eV": 0.12, "spread_as_percent_of_the_mean_size": 2}}, "explaining_quantities": {"about": "These are for the first supercell, and the charges that came out stable, except those whose energy is only an estimate. Each functional relaxes from the last one's structure, and stops once it's predicted to gain under 8 meV more (16 in r²SCAN, after its first step), so distances may be a few hundredths of an Å off its own minimum, or still the last one's. One k-point can split bonds that should be equal, by as much as 6% for a soft centre in a narrow gap, and so a splitting of that size doesn't show a real distortion. A guest's move off its site may be false too. Orbitals are Kohn–Sham ones at the supercell's one k-point, which misses the band edges, and count from that functional's own valence-band top with no correction for the cell's charge, so they aren't transition levels. The nearest atoms needn't all be bonded.", "host_band_edges_on_r²SCAN's_structure_with_the_mean_potentials_aligned": {"r²SCAN": {"valence_band_top_eV": 0.0, "conduction_band_bottom_eV": 5.12}, "HSE06": {"valence_band_top_eV": -0.83, "conduction_band_bottom_eV": 5.42}}, "host_static_permittivity_in_r²SCAN_principal_values": [11.2, 11.2, 11.2], "r²SCAN": {"moments_and_shares": "within VASP's atomic spheres", "nearest_atoms_of_the_replaced_atom_Å": {"O": [1.92, 1.92, 1.92, 1.92, 1.92, 1.92]}, "by_charge": {"0": {"nearest_atoms_Å": {"O": [2.09, 2.1, 2.19, 2.2, 2.23]}, "guest_off_its_site_Å": 0.28, "largest_move_of_a_host_atom_Å": 1.05, "the_cell's_moment_μB": 0, "highest_filled_orbital": {"eV": 0.19, "percent_on_the_guest": 0}, "lowest_empty_orbital": {"eV": 3.8, "percent_on_the_guest": 0}}, "-1": {"nearest_atoms_Å": {"O": [2.18, 2.18, 2.18, 2.19, 2.2, 2.29]}, "guest_off_its_site_Å": 0.02, "largest_move_of_a_host_atom_Å": 0.4, "percent_of_the_trapped_carrier_on_the_guest": 1}, "-2": {"nearest_atoms_Å": {"O": [2.19, 2.19, 2.2, 2.2, 2.2, 2.2]}, "guest_off_its_site_Å": 0.0, "largest_move_of_a_host_atom_Å": 0.29, "the_cell's_moment_μB": 0, "highest_filled_orbital": {"eV": 0.31, "percent_on_the_guest": 0}, "lowest_empty_orbital": {"eV": 5.48, "percent_on_the_guest": 0}}}}, "HSE06": {"moments_and_shares": "Hirshfeld's and Voronoi's, in our DFT code", "nearest_atoms_of_the_replaced_atom_Å": {"O": [1.93, 1.93, 1.93, 1.93, 1.93, 1.93]}, "by_charge": {"+2": {"is_settled": false, "nearest_atoms_Å": {"O": [2.03, 2.05, 2.06, 2.07, 2.27, 2.35]}, "guest_off_its_site_Å": 0.6, "largest_move_of_a_host_atom_Å": 1.62, "the_cell's_moment_μB": 0, "highest_filled_orbital": {"percent_on_the_guest": 2}, "lowest_empty_orbital": {"eV": 5.28, "percent_on_the_guest": 0}}, "0": {"nearest_atoms_Å": {"O": [2.09, 2.1, 2.2, 2.22, 2.24]}, "guest_off_its_site_Å": 0.29, "largest_move_of_a_host_atom_Å": 1.06, "the_cell's_moment_μB": 0, "highest_filled_orbital": {"eV": 0.18, "percent_on_the_guest": 1}, "lowest_empty_orbital": {"eV": 5.63, "percent_on_the_guest": 0}}, "-2": {"nearest_atoms_Å": {"O": [2.2, 2.2, 2.2, 2.2, 2.2, 2.2]}, "guest_off_its_site_Å": 0.0, "largest_move_of_a_host_atom_Å": 0.29, "the_cell's_moment_μB": 0, "highest_filled_orbital": {"eV": 0.29, "percent_on_the_guest": 1}, "lowest_empty_orbital": {"eV": 6.65, "percent_on_the_guest": 0}}}}, "DD-RSH-CAM": {"moments_and_shares": "Hirshfeld's and Voronoi's, in our DFT code", "nearest_atoms_of_the_replaced_atom_Å": {"O": [1.92, 1.92, 1.92, 1.92, 1.92, 1.92]}, "by_charge": {"+2": {"is_settled": false, "nearest_atoms_Å": {"O": [2.04, 2.05, 2.06, 2.07, 2.26, 2.34]}, "guest_off_its_site_Å": 0.58, "largest_move_of_a_host_atom_Å": 1.62, "the_cell's_moment_μB": 0, "highest_filled_orbital": {"eV": 0.08, "percent_on_the_guest": 2}, "lowest_empty_orbital": {"eV": 7.75, "percent_on_the_guest": 1}}, "0": {"nearest_atoms_Å": {"O": [2.09, 2.1, 2.1, 2.21, 2.21, 2.25]}, "guest_off_its_site_Å": 0.28, "largest_move_of_a_host_atom_Å": 1.05, "the_cell's_moment_μB": 0, "highest_filled_orbital": {"eV": 0.2, "percent_on_the_guest": 1}, "lowest_empty_orbital": {"eV": 7.9, "percent_on_the_guest": 1}}, "-1": {"nearest_atoms_Å": {"O": [2.16, 2.19, 2.19, 2.2, 2.21, 2.31]}, "guest_off_its_site_Å": 0.08, "largest_move_of_a_host_atom_Å": 0.34, "the_cell's_moment_μB": 1, "moment_on_the_guest_μB": 0.01, "highest_filled_orbital": {"eV": 0.23, "percent_on_the_guest": 1}, "lowest_empty_orbital": {"eV": 4.33, "percent_on_the_guest": 2}}, "-2": {"nearest_atoms_Å": {"O": [2.21, 2.21, 2.21, 2.21, 2.21, 2.21]}, "guest_off_its_site_Å": 0.0, "largest_move_of_a_host_atom_Å": 0.31, "the_cell's_moment_μB": 0, "highest_filled_orbital": {"eV": 0.29, "percent_on_the_guest": 1}, "lowest_empty_orbital": {"eV": 8.45, "percent_on_the_guest": 0}}}}}, "structure": {"host": {"relaxed_in": "r²SCAN", "relaxed_by": "our DFT code", "cell": {"a": 12.01}, "sites": [["Y", "24c", 0.125, 0, 0.25], ["Al", "16a", 0, 0, 0], ["Al", "24d", 0.375, 0, 0.25], ["O", "96h", 0.0307, 0.0504, 0.649]], "starting_structure": "a measured one from the Crystallography Open Database"}, "defect_in_r²SCAN": {"supercell_vectors_Å": [[6.005, 6.005, -6.005], [6.005, 6.005, 6.005], [6.005, -6.005, -6.005]], "the_16_nearest_atoms_from_the_guest_by_charge_Å": {"0": [["O", 0.04, -0.68, -1.97], ["O", 1.82, -0.31, 0.97], ["O", -1.93, 0.58, 0.57], ["O", 0.57, 2.11, -0.16], ["O", -1.05, 0.81, 1.76], ["O", -0.98, -1.93, 0.53], ["Y", 2.77, 1.58, 0.2], ["Al", 1.25, 0.1, -2.94], ["Y", -0.28, -2.89, -1.36], ["Al", 2.88, -1.44, 0.19], ["Y", 1.33, 0.01, 3.09], ["Al", -0.21, 3.1, -1.35], ["Al", -0.24, -3.01, 1.65], ["O", 2.17, -2.5, -1.04], ["Y", -3.17, -1.46, 0.24], ["O", 2.35, 1.3, -2.25]], "-1": [["O", 1.99, -0.4, 0.8], ["O", 0.38, -0.79, -2.0], ["O", 0.76, 2.02, -0.34], ["O", -2.01, 0.35, -0.77], ["O", -0.79, -2.01, 0.4], ["O", -0.36, 0.86, 2.09], ["Y", 2.95, 1.46, 0.02], ["Y", 0.01, -2.96, -1.47], ["Y", -1.48, -0.05, -2.96], ["Y", -2.99, -1.51, -0.02], ["Y", 1.56, -0.1, 2.99], ["Al", 1.51, -0.04, -3.06], ["Al", 0.03, 3.06, -1.5], ["Al", -3.08, 1.49, -0.02], ["Y", 0.05, 3.09, 1.46], ["Al", 3.06, -1.52, 0.04]], "-2": [["O", -2.01, 0.38, -0.79], ["O", -0.38, 0.78, 2.01], ["O", 2.01, -0.39, 0.79], ["O", 0.39, -0.79, -2.01], ["O", -0.78, -2.02, 0.38], ["O", 0.79, 2.01, -0.39], ["Y", -1.48, -0.02, -2.96], ["Y", 0.02, 2.96, 1.48], ["Y", 2.96, 1.48, 0.02], ["Y", -2.96, -1.48, -0.01], ["Y", -0.01, -2.96, -1.48], ["Y", 1.49, 0.02, 2.96], ["Al", -3.07, 1.51, -0.03], ["Al", -1.51, 0.02, 3.07], ["Al", 0.03, 3.07, -1.51], ["Al", -0.02, -3.08, 1.51]]}}}, "notes": {"on all the methods": ["Charges from +2 to −2 were calculated, in a supercell of 80 atoms whose images lie 10.4 Å apart. There, at one mean-value k-point, away from Γ, VASP relaxed 98 defect structures with PBEsol, and then, with r²SCAN, the best at each charge that the defect held. A relaxation stops, often at its first step in the second functional, once it is predicted to gain under 4 meV more in the first or 8 meV in the second (16 after its first step), and that gain is counted. One that runs out of steps may have up to 50 meV left. The size correction (after Kumagai and Oba) uses a static permittivity of 11.2. Of the structures in PBEsol, 28 began from random distortions on the reported site, at charges of +2, 0 and −2. Where PBEsol left other forms near the best there, the lowest few were relaxed in r²SCAN too. That stage found no clearly lower state that is counted. Each of two sites of Al had its own search through the charges. The numbers here are for the site Al1, on which the defect costs least in PBEsol at a charge of −2.", "The levels on the other site are only for information, and are from r²SCAN's energies in the first supercell, counted from HSE06's valence-band top. On Al2 it costs 0.33 eV more in mid-gap, and has (+4/+1) unsettled at 0.78 eV; (+1/−1) unsettled at 1.15 eV; (−1/−2) at 2.25 eV. So a lower state on another site may have been missed.", "Only the nearest neighbours are listed, so longer bonds may be left out.", "An element's sites are numbered in the order in which the structure lists them.", "Every value leaves out spin–orbit coupling, which in r²SCAN hardly changes the host's gap.", "The host was relaxed with its symmetry kept. On a coarser k-mesh that both codes took, VASP's gap with the supercell's PAW files differs from our DFT code's in HSE06 by +0.012 eV (+0.2%).", "DD-RSH-CAM's share of exact exchange comes from the electronic permittivity in r²SCAN, and wasn't made self-consistent. Fitted to the screening in the random-phase approximation on r²SCAN's bands, its inverse range is 1.45 Å⁻¹.", "The search can still miss a lower structure. In 91 settled defects of a random sample, twelve further random starting structures at each charge that they held lowered the least energy at some Fermi level by over 0.1 eV in 11, in r²SCAN's first supercell. The median of those falls was 0.4 eV (17% of the gap), and the largest 1.9 eV. Counting unstable charges too, 27 of 424 states fell by over 0.1 eV. This record's values include no such further random structures.", "To scale any error here, 0.1 eV is 1.6% of this crystal's gap in HSE06. The tests and other runs of ours that the methods' notes cite mostly used earlier builds of the programs."], "on r²SCAN": ["Aligned by the mean electrostatic potential, HSE06's valence-band top lies 0.83 eV below r²SCAN's, and its conduction-band bottom 0.31 eV above r²SCAN's, whose gap is 5.12 eV with the supercell's settings. Unless it is said below, a deep level stays put while those edges move, so its depth changes by that edge's shift.", "With r²SCAN, VASP also relaxed the states that are stable or nearly so in a larger supercell, of 160 atoms whose images lie 12.0 Å apart, and corrected them likewise. That changed their energies by −0.05 eV at 0, −0.01 eV at −1 with the hole trapped and −0.10 eV at −2. The results include those changes, while the structures and the relaxation that follows a capture are the first cell's. Any other charge takes the change of the nearest one that was repeated without a trapped carrier. Counting from the valence-band top, the first cell alone gave (0/−1) unsettled at 0.55 eV; (−1/−2) at 1.91 eV.", "The level (0/−1) isn't settled, since if the localised hole comes out too deep, it comes out too near the valence band. The crossing (0/−2) doesn't depend on that, and lies 1.21 eV above the valence-band top. At the level (−1/−2) the hole is localised on a single O (one with 1 Al, 1 Na and 2 Y neighbours). Its energy is taken from the orbital that it empties, in the distorted cell with that orbital filled, since r²SCAN would spread it out, and moves with the valence-band top from r²SCAN to HSE06.", "At a charge of −2, it has 6 O at 2.20 Å, where Al had 6 O at 1.92 Å. At a charge of −1 the defect has the localised hole. 62% of its orbital is on one O, with 23% on another O nearby. The first O's bond to Al, of 1.72 Å, lengthens by 0.08 Å, its bond to Na, of 2.19 Å, lengthens by 0.09 Å, and its 2 bonds to Y, of 2.23 to 2.28 Å, lengthen by between 0.08 and 0.11 Å.", "At a charge of −1 the defect can capture an electron from the conduction-band bottom, which frees 4.42 eV. The atoms then move, by 2.3 amu^½ Å in mass-weighted distance, and give 1.24 eV to phonons, so the emission peaks at 3.18 eV. Of that relaxation, 0.37 eV is the correction for the cell's size, mostly for the ions' polarisation beyond it. The motion and its forces are only those within the cell. By the forces that set off that motion, the phonons' mean energy is 65 meV, and so the Huang–Rhys factor is 19. That makes the band 0.67 eV wide at half its height in the cold, and 0.72 eV at 300 K. The two states' parabolas cross 2.0 eV up, which is the classical barrier to capture without light. Any error in HSE06's gap passes into these energies. Stiff modes rule the phonons' mean energy, so the Huang–Rhys factor is a lower bound. The electron is taken from its band's edge, though by this method it first traps itself in this crystal, by perhaps 0.25 eV, which would lower the zero-phonon line by as much. In our tests of an earlier version of this method in GaN, emission peaks were 0.15 to 0.9 eV too low, or 4 to 26% of its gap.", "At a charge of +2, r²SCAN's own state would be stable. It is left out, since this method can't put a further hole's energy on the same footing as the trapped first one's, so the defect may well turn positive.", "These further numbers aren't settled. A state at a charge of +2 isn't counted, since this method can't put a further, loosely held hole on the same footing as the trapped first one. If it is counted, then by r²SCAN's own states, at +2, +1, 0, −1 and −2, without the trapped one, (+2/0) lies 0.12 eV above the valence-band top.", "By this method a hole also traps itself in the perfect crystal, by 0.66 eV, so no more than the rest of its depth binds it to the defect.", "These numbers aren't settled, and are only for information. Counted from the valence-band top, the runs put the level (0/−1) at 0.59 eV.", "O₂ is taken as no richer than at 1000 K and 1 bar, and all else is at 0 K. With the Fermi level less than 2.44 eV below the conduction-band bottom its energy is below zero, so it would form until it had pushed the Fermi level back.", "The charge −1 may not be stable, since its hole moves with a band edge that may lie far beyond HSE06's. HSE06 often makes so wide a gap too narrow, by a few tenths of an eV or, in the widest, by over 2 eV, so levels may lie further from one edge or both than is given, and one just inside the true gap may be missed. The edges' error also passes into the formation energies of charged states, and of those with a shallow or localised carrier.", "The chemical potentials rest on energies at 0 K in r²SCAN, by our DFT code, of the elements, the host and any competing phases, each relaxed within its symmetry and searched for lower magnetic states in small cells. Those phases were picked from lists of known and predicted crystals by earlier calculations and learned potentials' estimates, so one may have been missed. Unmeasured cells that seem to be only the host with a little of the guest weren't counted.", "Between the charges 0 and −2 this Na's Bader charge changes by only 0.01 e, so the carriers that make that difference probably lie mostly on the host's atoms.", "This Na has no valence electron left to give once the defect's charge is −2, so at 0 the further holes are on the host's atoms."], "on HSE06": ["Our DFT code then relaxed the perfect cell and six of the defect's structures in HSE06, on the same lattice. The perfect cell's atoms moved by up to 0.01 Å, which gained 0.02 eV, and the defect's structures were given the same moves beforehand. The valence-band top and the gap of 6.28 eV are HSE06's by our DFT code for the crystal's own cell, whose atoms were relaxed likewise, but on a k-mesh and with its symmetry kept. That widened the gap by 0.03 eV.", "At a charge of +2, some of the holes are in a bond between the host's own O atoms. In HSE06 the lowest such bond that we found in the perfect crystal, calculated likewise, has its own level (+2/0) 0.34 eV above the valence-band top. The defect's state in HSE06 lies about as low as it would with such holes in such bonds far away (by that bond's energy in the first supercell), so they are taken as the host's, and that method counts no charge from +2 up. Whether a charge more positive than 0 is stable isn't known.", "At each structure's end our DFT code searched for a lower electronic state, with the net spin free. The atoms were held in that search, so it can miss a state that is lower only once they have moved. For the states that count it found none more than 0.03 eV lower.", "At a charge of −1 the defect was also relaxed from the structure and spin that it has in DD-RSH-CAM, which gave no clearly lower state that it holds tightly.", "With r²SCAN, VASP also relaxed the states that are stable or nearly so in a larger supercell, of 160 atoms whose images lie 12.0 Å apart, and corrected them likewise. That changed their energies by −0.05 eV at 0, −0.01 eV at −1 and −0.10 eV at −2. HSE06 wasn't run in that cell, and its energies at those charges are given the same changes. Any other charge takes the change of the nearest one that was repeated without a trapped carrier. Where its own hole is spread and not trapped, that state takes the change of the one without it.", "As the Fermi level rises through the gap, the defect's charge seems to go from +2 to 0, then −2. (+2/0) isn't settled: at a charge of +1, its electron might trap itself in so polar a crystal, and no distortion that would trap it was calculated. Whatever that state's energy, the charges +2 and 0 cross 0.38 eV above the valence-band top and 5.90 eV below the conduction-band bottom. The charge of 0 may not be stable at all, since the state at a charge of +1 may lie lower. (0/−2) lies 1.30 eV above the valence-band top and 4.99 eV below the conduction-band bottom. It takes more than one electron at once, but there the charge −1 lies 0.07 eV higher, so near that a negative U isn't shown.", "Counting from the valence-band top, the study from r²SCAN's energies, in HSE06's gap of 6.25 eV on r²SCAN's structure, has (0/−1) unsettled at 0.59 eV; (−1/−2) at 1.83 eV. That study's energy at a charge of −1 isn't plain r²SCAN's, whose self-interaction tends to spread a carrier. The trapped hole's energy is taken from its orbital, as calculated in the same structure without that carrier.", "At a charge of −2, it has 6 O at 2.20 Å, where Al had 6 O at 1.93 Å. At a charge of +2, it has 6 O at 2.03 to 2.35 Å, where Al had 6 O at 1.93 Å, and lies 0.6 Å off the site, and one O atom has moved 1.6 Å off its site, and two O have formed a bond of 1.42 Å.", "The defect's own relaxation in HSE06 gained 1.22 eV at +2, 0.04 eV at 0, 0.01 eV at −1 and 0.01 eV at −2. With self-interaction taken out, the study in r²SCAN traps a hole 1.83 eV from the valence-band top, at a charge of −1. Methods can differ by half an eV or more on such a carrier, even on one structure.", "The following capture's numbers are only for information, and aren't settled, since one of its two states isn't counted as stable. At a charge of 0 the defect can capture an electron from the conduction-band bottom, which frees 4.91 eV. The atoms then move, by 7.7 amu^½ Å in mass-weighted distance, and give 4.80 eV to phonons, so the emission peaks at 0.11 eV. Of that relaxation, 0.39 eV is the correction for the cell's size, mostly for the ions' polarisation beyond it. The motion and its forces are only those within the cell. By the forces that set off that motion, the phonons' mean energy is 68 meV, and so the Huang–Rhys factor is 70. That makes the band 1.35 eV wide at half its height in the cold, and 1.45 eV at 300 K. The two states' parabolas cross 0.00 eV up, which is the classical barrier to capture without light. Any error in HSE06's gap passes into these energies. This capture is at the level (0/−1), 1.37 eV above the valence-band top and 4.91 eV below the conduction-band bottom. That isn't among the levels above, since the state at a charge of −1 misses being stable by 0.07 eV where it comes nearest. In that state, with one unpaired electron and 87% of the atoms' spin on two O, it has 6 O at 2.19 to 2.31 Å, where Al had 6 O at 1.93 Å.", "HSE06 often makes so wide a gap too narrow, by a few tenths of an eV or, in the widest, by over 2 eV, so levels may lie further from one edge or both than is given, and one just inside the true gap may be missed.", "This Na has no valence electron left to give once the defect's charge is −2, so at 0 and +2 the further holes are on the host's atoms."], "on DD-RSH-CAM": ["Our DFT code then relaxed the perfect cell and five of the defect's structures in DD-RSH-CAM, on the same lattice. The perfect cell's atoms moved by up to 0.02 Å, which gained 0.08 eV, and the defect's structures were given the same moves beforehand. The valence-band top and the gap of 8.08 eV are DD-RSH-CAM's by our DFT code for the crystal's own cell, whose atoms were relaxed likewise, but on a k-mesh and with its symmetry kept. That widened the gap by 0.01 eV. DD-RSH-CAM's share of exact exchange falls from 100% at short range to 29% at long range, which is the inverse of the crystal's electronic permittivity, and is half way between at 0.3 Å.", "At a charge of +2, some of the holes are in a bond between the host's own O atoms. In DD-RSH-CAM the lowest such bond that we found in the perfect crystal, calculated likewise, has its own level (+2/0) 1.56 eV above the valence-band top. The defect's state in DD-RSH-CAM lies only 0.10 eV lower than it would with such holes in such bonds far away (by that bond's energy in the first supercell), so they are taken as the host's, and that method counts no charge from +2 up. Whether a charge more positive than 0 is stable isn't known.", "At each structure's end our DFT code searched for a lower electronic state, with the net spin free. The atoms were held in that search, so it can miss a state that is lower only once they have moved. For the states that count it found none more than 0.03 eV lower.", "With r²SCAN, VASP also relaxed the states that are stable or nearly so in a larger supercell, of 160 atoms whose images lie 12.0 Å apart, and corrected them likewise. That changed their energies by −0.05 eV at 0, −0.01 eV at −1 and −0.10 eV at −2. DD-RSH-CAM wasn't run in that cell, and its energies at those charges are given the same changes. Any other charge takes the change of the nearest one that was repeated without a trapped carrier. Where its own hole is spread and not trapped, that state takes the change of the one without it.", "As the Fermi level rises through the gap, the defect's charge seems to go from +2 to 0, then −1, then −2. (+2/0) isn't settled: at a charge of +1, its electron might trap itself in so polar a crystal, and no distortion that would trap it was calculated. Whatever that state's energy, the charges +2 and 0 cross 1.63 eV above the valence-band top and 6.44 eV below the conduction-band bottom. The charge of 0 may not be stable at all, since the state at a charge of +1 may lie lower. (0/−1) lies 2.49 eV above the valence-band top and 5.59 eV below the conduction-band bottom. (−1/−2) lies 2.55 eV above the valence-band top and 5.52 eV below the conduction-band bottom.", "Counting from the valence-band top, the study from r²SCAN's energies, in HSE06's gap of 6.3 eV, has (0/−1) unsettled at 0.59 eV; (−1/−2) at 1.83 eV. That puts (−1/−2) 4.42 eV below HSE06's conduction-band bottom. That study's energy at a charge of −1 isn't plain r²SCAN's, whose self-interaction tends to spread a carrier. The trapped hole's energy is taken from its orbital, as calculated in the same structure without that carrier.", "At a charge of −2, it has 6 O at 2.21 Å, where Al had 6 O at 1.92 Å. At a charge of −1, with one unpaired electron and 83% of the atoms' spin on one O, it has 6 O at 2.16 to 2.31 Å, where Al had 6 O at 1.92 Å. At a charge of 0, it has 6 O at 2.09 to 2.25 Å, where Al had 6 O at 1.92 Å, and lies 0.3 Å off the site, and one O atom has moved 1.1 Å off its site, and two O have formed a bond of 1.44 Å. At a charge of +2, it has 6 O at 2.04 to 2.34 Å, where Al had 6 O at 1.92 Å, and lies 0.6 Å off the site, and one O atom has moved 1.6 Å off its site, and two O have formed a bond of 1.40 Å.", "The defect's own relaxation in DD-RSH-CAM gained 2.09 eV at +2, 0.09 eV at 0, 0.74 eV at −1 and 0.02 eV at −2. With self-interaction taken out, the study in r²SCAN traps a hole 1.83 eV from the valence-band top, at a charge of −1. Methods can differ by half an eV or more on such a carrier, even on one structure.", "At a charge of −1 the defect can capture an electron from the conduction-band bottom, which frees 5.52 eV. The atoms then move, by 2.5 amu^½ Å in mass-weighted distance, and give 1.48 eV to phonons, so the emission peaks at 4.05 eV. Of that relaxation, 0.39 eV is the correction for the cell's size, mostly for the ions' polarisation beyond it. The motion and its forces are only those within the cell. By the forces that set off that motion, the phonons' mean energy is 65 meV, and so the Huang–Rhys factor is 23. That makes the band 0.73 eV wide at half its height in the cold, and 0.79 eV at 300 K. The two states' parabolas cross 2.8 eV up, which is the classical barrier to capture without light. Any error in DD-RSH-CAM's gap passes into these energies. Stiff modes rule the phonons' mean energy, so the Huang–Rhys factor is a lower bound. This hybrid's light, as it's calculated here, wasn't checked against measurement.", "The charge −1 is stable by only 0.03 eV, which is within this method's error, so it may not be stable at all. In our tests on oxides of Zn, Cd or main-group metals, DD-RSH-CAM's gap was usually wider than the measured one, in nine of them by 0.7 eV on average. So this gap may be too wide, and levels may lie nearer one edge or both than is given.", "The search can miss holes that are trapped on separate anions, and the hybrid was given a further start for them only where its notes say so, on one choice of atoms. So a state with several holes may lie lower than any here, by some tenths of an eV or more, which would move or add levels on the valence band's side.", "This Na has no valence electron left to give once the defect's charge is −2, so at 0 and +2 the further holes are on the host's atoms."]}, "run_times": ["HSE06 single point, with a search for lower states, in our DFT code, 2 runs (80 atoms): 308 to 690 s each on 8 vCPUs (AMD EPYC, Intel Xeon).", "HSE06 relaxation, with a search for lower states, in our DFT code, 8 runs (80 atoms): 240 to 1,527 s each on 8 vCPUs (AMD EPYC, Intel Xeon).", "HSE06 band edges of the host in our DFT code (80 atoms): 66 s on 16 vCPUs (AMD EPYC).", "HSE06 relaxation of the host's own cell in our DFT code (80 atoms): 94 s on 8 vCPUs (AMD EPYC).", "HSE06 band edges of the host in our DFT code (80 atoms): 434 s on 8 vCPUs (Intel Xeon).", "DD-RSH-CAM single point, with a search for lower states, in our DFT code, 2 runs (80 atoms): 346 to 565 s each on 8 vCPUs (Intel Xeon).", "DD-RSH-CAM relaxation, with a search for lower states, in our DFT code, 6 runs (80 atoms): 356 to 2,869 s each on 8 vCPUs (Intel Xeon).", "DD-RSH-CAM band edges of the host in our DFT code (80 atoms): 80 s on 16 vCPUs (AMD EPYC).", "DD-RSH-CAM relaxation of the host's own cell in our DFT code (80 atoms): 570 s on 8 vCPUs (Intel Xeon).", "DD-RSH-CAM band edges of the host in our DFT code (80 atoms): 540 s on 8 vCPUs (Intel Xeon).", "HSE06 single point of a reference in our DFT code, 2 runs (1 atoms): 11 to 18 s each on 8 vCPUs (AMD EPYC).", "r²SCAN single point, with a search for lower states, in our DFT code, 4 runs (80 atoms): 55 to 112 s each on 8 vCPUs (Intel Xeon).", "r²SCAN single point of a reference in our DFT code, 2 runs (1 atoms): 3 to 4 s each on 8 vCPUs (AMD EPYC)."]}